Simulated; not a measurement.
{"formula": "Sc5Ga3", "space_group": "P6_3/mcm", "property": "an error bar on a formation energy", "method": {"name": "BEEF-vdW's ensemble, starting from the crystal as relaxed in r²SCAN", "program": "VASP 6.6.1", "settings": {"compare": "elements"}, "run_in": "BEEF-vdW", "as_run": ["Energies in BEEF-vdW, by VASP. Each spread is one standard deviation over its ensemble of functionals, with the structures and densities held.", "The crystal was relaxed again in BEEF-vdW, without spin, as its ground state had no moments, and its volume grew by 1.0%."], "by_quantity": ["formation energy: BEEF-vdW, with its ensemble's spread"], "in_general": "The crystal, its elements and competing phases are relaxed in BEEF-vdW, which has an ensemble of variants (Wellendorff et al., 2012). All variants are GGAs with the same dispersion, so their spread misses shared errors. Of our 124 nonmagnetic compounds, 65% had a measured enthalpy within one spread. BEEF-vdW's formation enthalpies averaged 0.18 eV per atom too shallow for insulators, 0.12 for carbides, nitrides and borides, and about right for intermetallics. VASP gives the energies, their parts, forces and stresses, and ASE makes the ensemble's members from the parts. Our own scripts step the structures to their minima, take differences between phases, and work out the members' spread and shares."}, "notes": ["Energies in BEEF-vdW, by VASP. Each spread is one standard deviation over its ensemble of functionals, with the structures and densities held.", "It wasn't set against any competing phase."], "values": {"formation_energy_in_BEEF-vdW_in_eV_per_atom": -0.502, "spread_of_the_formation_energy_over_BEEF-vdW's_ensemble_in_eV_per_atom": 0.07}, "structure": {"cell": {"a": 8.079, "c": 5.944}, "sites": [["Sc", "4d", "1/3", "2/3", 0], ["Sc", "6g", 0.2449, 0, 0.25], ["Ga", "6g", 0.6028, 0, 0.25]], "relaxed_in": "r²SCAN", "starting_structure": "a calculated one from the Materials Project"}, "notes_on_the_results": {"notes": ["The crystal was relaxed again in BEEF-vdW, without spin, as its ground state had no moments, and its volume grew by 1.0%.", "Formation energy: −0.502 eV per atom, with a spread of 0.070, from hcp Sc (space group P6_3/mmc, ferromagnetic in BEEF-vdW, unlike the real metal) and α-Ga (space group Cmce)."], "on_the_method": {"uncertainty_of_the_calculation": {"formation energy": "0.07 eV per atom"}}}, "run_times": {"this_calculation": ["VASP, BEEF-vdW single point, 2 runs (16 atoms): 35 s (3×3×3 k-mesh, light settings) and 1.7 min (175 k-points) on 32 vCPUs (Intel Xeon).", "The learned potential PET-OMat, finite-difference Hessian to precondition DFT's relaxation (16 atoms): 19 s on 4 vCPUs (AMD EPYC).", "VASP, BEEF-vdW relaxation (16 atoms, 80 k-points, 5 steps): 4.3 min on 32 vCPUs (Intel Xeon).", "VASP, BEEF-vdW single point with its error ensemble (16 atoms, 175 k-points): 96 s on 32 vCPUs (Intel Xeon).", "VASP, BEEF-vdW single point with its error ensemble, 2 runs: 95 s (2 atoms, 2,560 k-points, spin-polarised) and 2.6 min (4 atoms, 1,440 k-points) on 16 vCPUs.", "Together these used 5.5 vCPU-hours."]}}